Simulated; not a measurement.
{"kind": "a ferroelectric domain wall in a random alloy", "material": "Al₀.₈₃₃Mg₀.₀₈₃Zr₀.₀₈₃N", "phase": "wurtzite (P6₃mc), whose non-polar parent has flat hexagonal layers. That phase is assumed, and needn't be the stable one, nor switch in practice", "condition": "on its own relaxed lattice", "wall": "180° wall on (10-10), the zigzag inversion boundary IDB*", "method": "Plane-wave PAW DFT at 0 K, with no applied field and no zero-point energy, in the DFT code, whose builds are named with the runs below. The main method is r²SCAN+rVV10, on whose forces the structures were relaxed. The periodic cell has 216 sites and two walls, and is 25 Å long. It holds one random arrangement (number 1), with the guests spread evenly over the planes, and its lattice is the single domain's, relaxed in the host's shape. The wall's energy is the mean of four walls, from two cells in which the domains have changed places, so that the alloy's local preference for either domain cancels. One wall was then put at four places, 2.7 Å apart, which climbing elastic bands join, with the wall held flat, so that all the rows of atoms in one plane reverse together. A wall that moves row by row meets lower barriers. The learned potential PET-MAD proposed starts and steps. It relaxed 6 shaken copies of each single domain, 11 of each place of the wall and several starting paths for each band, and DFT tried the lowest. A copy of a single domain in which a row had reversed wasn't counted, though in a rich alloy one can be lower. The values in r²SCAN, PBEsol, LDA and HSE06 are single points on the main method's structures, stretched as each one's lattice of the pure host is, which tend to agree better than separate relaxations would. In a rich alloy the pure host's stretch leaves the other methods under stress. The DFT code's energies are on a shifted 2×2×1 k-mesh, at a cutoff of 540 eV (510 in HSE06). Its search for lower electronic states was on for each of those points, which were closed shells, without spin.", "numerical_checks": "One arrangement in a small cell is only a sample. Along one series of AlScN the wall's energy strayed from a smooth trend by up to about 20%. Barriers hold only for the cell that is named, since in AlN eight lone defects' effects on one changed by 100% of their mean size, on average, in a cell of twice the area.", "series": ["The 180° wall on (10-10), the zigzag inversion boundary IDB*, in AlN alloyed with Mg and Zr in the ratio 1:1, in arrangement 1, changing the share of its Al that is replaced", "The 180° wall on (10-10), the zigzag inversion boundary IDB*, in AlN with about 17% of its Al replaced, in arrangement 1, changing the guests"], "lab_check": "No measured barrier or binding energy was found, nor any directly measured wall energy, so those are unchecked. The main method met five of six marks on walls' structure and gap, which were set beforehand. At GaN's (10-10) wall one domain's Ga layers lie 7.5 pm along c from the other's N layers, against a measured 8 ± 1 (7% less), and the wall expands by 4.7 pm, against 0 ± 4, which is the miss (1.7% of the planes' spacing; Labat et al., doi:10.1021/acsnano.5b03857). That plane is lower than (11-20), as is seen. The gap there is unchanged within 0.4%, where luminescence suggests a fall of 0.55% (arXiv:1607.04036). That met its mark only barely, so small changes of a gap shouldn't be trusted. In GaN with 31% Sc, the steps between facing columns are 2% larger for the metals, and 15% smaller for N, than those imaged in a film that its authors modelled at that share (arXiv:2312.08645).", "doubts": ["Some of these results are doubtful; see the notes after them."], "wall_energy_mJ_per_m2": {"r²SCAN+rVV10": 210, "r²SCAN": 200, "PBEsol": 202, "LDA": 212, "HSE06": 198}, "mean_barrier_of_the_three_steps_in_both_directions_mJ_per_m2": {"r²SCAN+rVV10": 354, "r²SCAN": 352, "PBEsol": 323, "LDA": 339, "HSE06": 344}, "agreement": "The methods agree on the sign of the wall's energy, and span 7% of the largest value. The methods agree on the sign of the mean barrier to one step of the wall, and span 9% of the largest value.", "frame": "The wall lies in the xy plane, with the domain A above it and B below, and a step moves it upwards, so that B grows. From the non-polar parent, A's cations are shifted against its anions towards +x, and B's towards −x, and at a 90° wall both towards +z as well. A row is a line of atoms along x.", "steps": [{"band": 1, "cations_in_the_rows_that_reverse": {"Al": 10, "Mg": 1, "Zr": 1}, "barrier_upwards_and_downwards_eV": {"r²SCAN+rVV10": [2.333, 2.108], "r²SCAN": [2.332, 2.115], "PBEsol": [2.112, 1.929], "LDA": [2.199, 1.991], "HSE06": [2.276, 2.073]}}, {"band": 2, "cations_in_the_rows_that_reverse": {"Al": 10, "Mg": 1, "Zr": 1}, "barrier_upwards_and_downwards_eV": {"r²SCAN+rVV10": [1.964, 2.15], "r²SCAN": [1.959, 2.14], "PBEsol": [1.807, 1.977], "LDA": [1.864, 2.041], "HSE06": [1.911, 2.09]}}, {"band": 3, "cations_in_the_rows_that_reverse": {"Al": 10, "Mg": 1, "Zr": 1}, "barrier_upwards_and_downwards_eV": {"r²SCAN+rVV10": [2.065, 2.012], "r²SCAN": [2.052, 1.997], "PBEsol": [1.907, 1.852], "LDA": [1.972, 1.919], "HSE06": [1.998, 1.943]}}], "in_r²SCAN+rVV10": {"lattice_Å": {"a": 3.174, "c": 5.006}, "shift_between_the_domains_as_a_share_of_the_pure_host's": 0.968, "wall's_area_in_the_cell_Å2": 95.3, "pure_host's_wall_energy_mJ_per_m2": 257, "bonds_and_charges": {"about": "An ion's neighbours are the counter-ions within 1.27 times the mean of its three shortest bonds.", "in_a_single_domain": {"Al": {"ions_by_number_of_neighbours": {"4": 90}, "shortest_mean_longest_bond_Å": [1.803, 1.9, 2.001], "least_and_most_Bader_charge": [2.49, 2.5]}, "N": {"least_and_most_Bader_charge": [-2.5, -1.97]}, "Mg": {"ions_by_number_of_neighbours": {"4": 9}, "shortest_mean_longest_bond_Å": [1.976, 2.054, 2.192], "least_and_most_Bader_charge": [1.69, 1.7]}, "Zr": {"ions_by_number_of_neighbours": {"4": 9}, "shortest_mean_longest_bond_Å": [1.972, 2.053, 2.114], "least_and_most_Bader_charge": [2.28, 2.34]}}, "within_2.9_Å_of_the_walls": {"Al": {"ions_by_number_of_neighbours": {"4": 40}, "shortest_mean_longest_bond_Å": [1.828, 1.895, 2.08], "least_and_most_Bader_charge": [2.49, 2.51]}, "N": {"least_and_most_Bader_charge": [-2.51, -2.07]}, "Mg": {"ions_by_number_of_neighbours": {"4": 4}, "shortest_mean_longest_bond_Å": [2.004, 2.064, 2.344], "least_and_most_Bader_charge": [1.7, 1.7]}, "Zr": {"ions_by_number_of_neighbours": {"4": 3, "5": 1}, "shortest_mean_longest_bond_Å": [1.988, 2.083, 2.518], "least_and_most_Bader_charge": [2.28, 2.35]}}}}, "gap_on_the_k-mesh,_which_misses_Γ,_in_a_single_domain_and_with_the_walls_eV": {"r²SCAN+rVV10": [3.16, 3.26], "HSE06": [3.97, 4.08]}, "structure_in_r²SCAN+rVV10": {"about": "The atoms within 2.9 Å of the plane where the domains were joined, in Å.", "cell": [[10.012, 0.0, 0.0], [0.0, 9.522, 0.0], [0.035, 1.575, 24.789]], "atoms": ["Al -0.339 6.261 -1.834", "N 2.763 6.346 -1.699", "Al -0.280 0.059 -1.867", "N 2.550 -0.034 -1.832", "Al -0.343 3.185 -1.822", "N 2.735 3.195 -1.861", "Al 4.673 6.313 -1.792", "N 7.768 6.166 -1.917", "Mg 4.623 0.028 -1.839", "N 7.807 0.153 -1.902", "Al 4.630 3.152 -1.853", "N 7.771 3.189 -1.859", "Al 2.118 7.943 -0.924", "N 0.038 7.910 -0.927", "Al 2.143 1.600 -0.980", "N 0.198 1.614 -0.960", "Al 2.215 4.720 -0.895", "N 0.276 4.747 -0.918", "Zr 7.342 7.950 -0.955", "N 5.291 7.819 -0.871", "Al 7.146 1.661 -0.971", "N 5.269 1.710 -0.894", "Al 7.074 4.664 -1.021", "N 5.175 4.729 -0.955", "Al 0.370 7.940 0.992", "N 2.228 7.833 0.897", "Al 0.364 1.616 0.944", "N 2.231 1.699 0.861", "Al 0.427 4.713 0.981", "N 2.332 4.742 0.993", "Al 5.265 7.955 1.005", "N 7.269 8.027 1.117", "Al 5.340 1.592 0.955", "N 7.313 1.577 0.921", "Al 5.226 4.681 0.933", "N 7.188 4.581 0.848", "Mg 2.808 9.549 1.830", "N -0.215 9.530 1.872", "Al 2.845 3.121 1.856", "N -0.264 3.186 1.840", "Al 2.851 6.355 1.833", "N -0.158 6.316 1.874", "Al 7.895 9.634 1.866", "N 4.854 9.539 1.836", "Al 7.868 3.101 1.809", "N 4.755 3.142 1.875", "Zr 7.797 6.214 1.860", "N 4.818 6.317 1.848"]}, "notes_on_the_results": {"doubts": ["Band 3 didn't fully converge, and the largest force at its top is 0.03 eV/Å."]}, "run_times": ["r²SCAN+rVV10 relaxation of the unit cell, with starts or steps proposed by the learned potential PET-MAD, and its Berry phases (4 atoms): 26 s on 8 vCPUs (AMD EPYC).", "r²SCAN+rVV10 relaxations and elastic bands of a clean wall in the DFT code, with starts or steps proposed by the learned potential PET-MAD (36 atoms): 259 s on 8 vCPUs (AMD EPYC).", "r²SCAN+rVV10 single points, with a search for lower electronic states (36 atoms): 39 s on 8 vCPUs (AMD EPYC).", "r²SCAN+rVV10 relaxations of the alloy's two single domains, in the DFT code, with starts or steps proposed by the learned potential PET-MAD (216 atoms): 391 s on 16 vCPUs (AMD EPYC).", "r²SCAN+rVV10 relaxations of the alloy with the wall at one place, in the DFT code, with starts or steps proposed by the learned potential PET-MAD, 5 runs (216 atoms): 218 to 271 s each on 16 vCPUs (AMD EPYC, Intel Xeon).", "r²SCAN+rVV10 elastic bands of one step of the wall, in the DFT code, with starts or steps proposed by the learned potential PET-MAD, 3 runs (216 atoms): 1,420 to 2,920 s each on 16 vCPUs (AMD EPYC).", "r²SCAN+rVV10 single points, with a search for lower electronic states (216 atoms): 1,198 s on 16 vCPUs (Intel Xeon).", "r²SCAN relaxation of the unit cell, with starts or steps proposed by the learned potential PET-MAD, and its Berry phases (4 atoms): 22 s on 8 vCPUs (AMD EPYC).", "r²SCAN single points, with a search for lower electronic states (216 atoms): 1,219 s on 16 vCPUs (AMD EPYC).", "PBEsol relaxation of the unit cell, with starts or steps proposed by the learned potential PET-MAD, and its Berry phases (4 atoms): 20 s on 8 vCPUs (AMD EPYC).", "PBEsol single points, with a search for lower electronic states (216 atoms): 277 s on 16 vCPUs (AMD EPYC).", "LDA relaxation of the unit cell, with starts or steps proposed by the learned potential PET-MAD, and its Berry phases (4 atoms): 17 s on 8 vCPUs (AMD EPYC).", "LDA single points, with a search for lower electronic states (216 atoms): 318 s on 16 vCPUs (AMD EPYC).", "HSE06 relaxation of the unit cell, with starts or steps proposed by the learned potential PET-MAD (4 atoms): 19 s on 8 vCPUs (AMD EPYC).", "HSE06 single points, with a search for lower electronic states (216 atoms): 128 s on one H200."]}